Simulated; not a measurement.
{"formula": "C6H12F6O8S4Sr", "space_group": "C2/c", "property": "orbital make-up of the electronic states", "method": {"name": "r²SCAN+rVV10, with Löwdin's projections of the states", "program": "our DFT code", "known_error": "In our tests on 61 crystals, our DFT code and VASP agreed within 0.05 eV on a centre and 1 point on a share nine times in ten, but another choice of orbitals often changes a share by 10 to 60% of itself, and typically moves a centre by 0.1 eV, or by 0.3 for an early metal's d and 0.7 for a metal's p."}, "notes": ["Our DFT code projects the states on free atoms' orbitals, made orthogonal by Löwdin's method, and our own script averages over energy, so counts and shares are approximate.", "A shell's centre is the mean energy of the middle 80% of its filled states, over all its element's atoms, and its marks are the means around their 10% and 90% points. Its count includes its share of the bonds, so a formally empty shell has one too.", "What a shell has below the lowest energy that is counted, as in the 2s bands of N, O and F, is left out, so its count can be short.", "Energies are from the valence-band top, and states are counted down to −12 eV. A shell may have gaps between its marks, so its centre is a mean and needn't be a level. Weight in a distant band can pull a mark far out, and the centre too.", "The shares of the highest filled and the lowest empty state are means over any states that are degenerate with them. Those within 0.3 eV can differ, since a flatter band nearby can outweigh that state.", "The rest of the states lies in shells that aren't named, such as most elements' outer s, or in no orbital, as between the atoms. Most metals' empty p shells aren't projected on, so their neighbours' counts and shares take in part of that weight.", "The empty d shell of Sr is projected on for the shares, and not for the counts.", "The d shell of Sr is wide enough to take in part of the neighbours' states, so its weight in the filled states can be too high.", "The remaining notes are on the crystal's structure and ground state.", "The gap in r²SCAN+rVV10 is typically 20 to 30% too narrow, by our tests."], "caution": "The crystal's structure or ground state is in some doubt; see the notes after the results.", "structure": {"cell": {"a": 19.168, "b": 11.027, "c": 8.392, "beta": 112.03}, "sites": [["Sr", "4e", 0, 0.0114, 0.25], ["H", "8f", 0.092, 0.3111, 0.6635], ["H", "8f", 0.1077, 0.2889, 0.4676], ["H", "8f", 0.1816, 0.1163, 0.4138], ["H", "8f", 0.1843, 0.3338, 0.6628], ["H", "8f", 0.2243, 0.0026, 0.0664], ["H", "8f", 0.2379, 0.3521, 0.3957], ["C", "8f", 0.1036, 0.388, 0.0491], ["C", "8f", 0.1321, 0.2825, 0.6075], ["C", "8f", 0.2111, 0.0937, 0.549], ["O", "8f", 0.063, 0.1999, 0.1807], ["O", "8f", 0.073, 0.1781, 0.8995], ["O", "8f", 0.0795, 0.059, 0.5741], ["O", "8f", 0.187, 0.1956, 0.1605], ["S", "8f", 0.1075, 0.2213, 0.0756], ["S", "8f", 0.1534, 0.1274, 0.6678], ["F", "8f", 0.0385, 0.4229, 0.9293], ["F", "8f", 0.1113, 0.4422, 0.1975], ["F", "8f", 0.1595, 0.4259, 1.0025]], "relaxed_in": "r²SCAN+rVV10", "starting_structure": "a measured one from the Crystallography Open Database"}, "values": {"filled_shells": {"H 1s": {"electrons_per_atom": 0.6, "centre_eV": -4.77, "lower_mark_eV": -8.2, "upper_mark_eV": -2.9}, "C 2p": {"electrons_per_atom": 2.8, "centre_eV": -5.07, "lower_mark_eV": -9.4, "upper_mark_eV": -2.2}, "O 2p": {"electrons_per_atom": 4.9, "centre_eV": -3.04, "lower_mark_eV": -6.6, "upper_mark_eV": -0.8}, "S 3p": {"electrons_per_atom": 2.0, "centre_eV": -4.75, "lower_mark_eV": -7.6, "upper_mark_eV": -0.5}, "F 2p": {"electrons_per_atom": 5.1, "centre_eV": -5.94, "lower_mark_eV": -9.5, "upper_mark_eV": -4.0}}, "shares_within_0.3_eV_of_the_valence_band_top_percent": {"O 2p": 45, "S 3p": 29, "C 2p": 9, "H 1s": 4, "Sr 4d": 1, "the rest": 11}, "shares_within_0.3_eV_of_the_conduction_band_bottom_percent": {"S 3p": 43, "O 2p": 12, "H 1s": 7, "Sr 4d": 5, "C 2p": 4, "the rest": 30}, "shares_of_the_highest_filled_state_percent": {"O 2p": 45, "S 3p": 30, "C 2p": 9, "H 1s": 4, "Sr 4d": 1, "the rest": 10}, "shares_of_the_lowest_empty_state_percent": {"S 3p": 41, "O 2p": 10, "H 1s": 8, "Sr 4d": 4, "C 2p": 3, "the rest": 34}}, "ground_state": {"method": "r²SCAN+rVV10", "program": "our DFT code", "energy_above_hull_meV_per_atom": 265, "magnetic_order": "none"}, "notes_on_the_results": {"notes": ["The remaining notes are on the crystal's structure and ground state.", "The crystal's relaxation moved far from the starting structure.", "Its volume ends 8% smaller than in the measured structure from which it began. The calculation leaves out thermal and zero-point expansion."]}, "run_times": {"this_property": ["Our DFT code, r²SCAN+rVV10 single point with density of states, 2 runs (74 atoms, 36 k-points, 7×7×7 k-mesh for the density of states): 3.2 to 3.8 min each on 16 vCPUs (AMD EPYC).", "Of these, the runs added for the analysis of the shells (methods run: r²SCAN+rVV10) used 52 vCPU-minutes.", "Of these, the runs added for the analysis of the band edges (methods run: r²SCAN+rVV10) used 60 vCPU-minutes.", "A calculation may also rest on runs that weren't added for it."]}}